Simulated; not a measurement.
{"formula": "Rh6Zn5B", "space_group": "Immm", "property": "electric field gradients and quadrupole couplings", "method": {"name": "r²SCAN", "program": "dft", "known_error": "In our tests on 74 crystals, 83 quadrupole couplings of various elements lay typically 10% from the measured ones, and within 25% four times in five, though small ones can be far off."}, "notes": ["The gradients are for atoms at rest. Vzz is the tensor's principal value of largest size. A coupling is the size of eQVzz/h, for the isotope's tabulated quadrupole moment Q (Stone, IAEA, INDC(NDS)-0833, 2021). A site's number counts its element's sites in the structure's order."], "caution": "Some of these results are doubtful; see the notes after them.", "values": {"sites": {"Rh1": {"Vzz_1e21_V_per_m2": 3.07, "asymmetry": 0.36}, "Rh2": {"Vzz_1e21_V_per_m2": 1.82, "asymmetry": 0.49}, "Zn1": {"Vzz_1e21_V_per_m2": -2.43, "asymmetry": 0.57, "isotope": "67Zn", "quadrupole_coupling_size_MHz": 7.18, "highest_NQR_line_MHz": 2.04}, "Zn2": {"Vzz_1e21_V_per_m2": -0.21, "asymmetry": 0.21, "isotope": "67Zn", "quadrupole_coupling_size_MHz": 0.625, "highest_NQR_line_MHz": 0.186}, "Zn3": {"Vzz_1e21_V_per_m2": -1.22, "asymmetry": 0.99, "isotope": "67Zn", "quadrupole_coupling_size_MHz": 3.61, "highest_NQR_line_MHz": 0.957}, "B": {"Vzz_1e21_V_per_m2": 0.44, "asymmetry": 0.76, "Vzz_axis": "along a", "isotope": "11B", "quadrupole_coupling_size_MHz": 0.433, "highest_NQR_line_MHz": 0.236}}}, "structure": {"cell": {"a": 4.154, "b": 5.971, "c": 12.309}, "sites": [["Rh", "4g", 0, 0.2779, 0], ["Rh", "8l", 0, 0.2317, 0.3461], ["Zn", "2b", 0, 0.5, 0.5], ["Zn", "4i", 0, 0, 0.1639], ["Zn", "4j", 0.5, 0, 0.3171], ["B", "2c", 0.5, 0.5, 0]], "relaxed_in": "r²SCAN", "starting_structure": "a calculated one from the Alexandria database"}, "ground_state": {"method": "r²SCAN", "program": "dft", "energy_above_hull_meV_per_atom": 83, "magnetic_order": "none"}, "notes_on_the_results": {"notes": ["By Löwdin's projections, B's p orbital along the axis of Vzz holds 0.81 electrons, and the two across it 0.87 each on average. These counts move charge from anions to cations, so they compare only between sites with like neighbours, and to about 0.03 electron. In our tests an imbalance of under 0.2 electron followed the gradient poorly.", "At Rh1, Rh2, Zn1, Zn2 and Zn3, a coarser mesh of k-points may change the gradient by up to a quarter, or by 0.04 × 10²¹ V/m² where it is small.", "Where the asymmetry is near 1, Vzz's sign and axis say little."]}, "run_times": {"this_property": ["r²SCAN single point with electric field gradients (12 atoms, 1,280 k-points): 25 s on 16 vCPUs (Intel Xeon).", "r²SCAN single point with electric field gradients (12 atoms, 560 k-points): 50 s on 4 vCPUs (Intel Xeon).", "r²SCAN single point (12 atoms, 560 k-points): 67 s on 4 vCPUs (Intel Xeon).", "Together these used 14 vCPU-minutes."]}}